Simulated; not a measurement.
{"material": "amorphous SiO₂/largely crystalline HfO₂ with an oxide layer of 75% Nb and 25% Mg", "family": "dipole layers between amorphous silica and largely crystalline hafnia", "design": {"dopant": "Mg", "codopant": "Nb", "share": 75}, "added_cations_1e14_per_cm2": {"Mg": 1.81, "Nb": 5.44}, "method": "Learned potentials made this structure. NEP89 quenched the two films, and PET-MAD relaxed them, and then, with every mass set to 25 u, melted the middle of the stack at 5000 K, held it at 3200 K for 4.5 ps, cooled it to 1400 K in 9 ps and then to 100 K, and relaxed it. r²SCAN at 500 eV (PAW, Γ point, dipole correction) then relaxed it for up to 12 steps, towards 0.12 eV/Å. Atoms tagged 0 stayed where the potentials put them, and those tagged 2 moved as one body. The undoped stacks' and crystalline oxides' values were calculated beforehand in the DFT code, with the same PAW files. A threshold shift is the vacuum step of a blank, which is the same stack with a layer of HfO₂, less this stack's.", "check_against_measurements": "This method missed its check: for six elements, differences between mean shifts were 0.32 V off, where 0.25 was allowed and predicting no change gives 0.44. That supports a large change's direction, and not its size. The other quantities are unchecked. No measured shift was compared for Nb.", "limits": "There is no silicon channel, gate metal or fixed charge, and the layer was put at the interface by hand. The potentials have no explicit long-range electrostatics. PET-MAD's energies favour large dipoles more than r²SCAN's do, so it probably exaggerates differences between layers. The slab's free faces can set its gap. The melt's height is fixed by an assumed volume for each oxide, which the added thickness mostly repeats.", "note": "This is one small glass. Its step scatters from glass to glass by 0.6 to 1.2 V, depending on the layer, so only the mean of many is a prediction. A state's shares are as the DFT code divides it among the atoms, and another division would give other shares.", "zero_of_the_shifts": "The blank only adds HfO₂ to HfO₂, which should shift nothing, yet its vacuum step lies 0.26 ± 0.05 V from that of the stack with no layer, for an unknown cause. So the zero of these shifts is unsure by about that much, and those from the blank were mostly more negative than the measured ones. This layer's mean shift is negative from the blank and positive from the stack with no layer, so the calculation doesn't show which way it moves a threshold.", "threshold_shift_of_all_cells_V": {"mean": -0.23, "standard_error": 0.07, "cells": 128, "mean_from_the_stack_with_no_layer": 0.035}, "r2SCAN": {"vacuum_step_hafnia_less_silica_eV": -1.689, "slab_gap_eV": 3.363, "highest_filled_state_shares": {"O": 0.96, "Si": 0.03, "Hf": 0.0, "Nb": 0.01, "Mg": 0.0}, "lowest_empty_state_shares": {"O": 0.31, "Si": 0.0, "Hf": 0.06, "Nb": 0.63, "Mg": 0.0}, "threshold_shift_V": 0.101, "largest_force_left_eV_per_angstrom": 0.104, "dopants": {"Mg": {"effective_coordination_number": 4.42, "oxygen_bond_angstrom": 2.002, "share_of_its_oxygens_on_Si": 0.14, "share_of_its_oxygens_on_Hf": 0.43}, "Nb": {"effective_coordination_number": 4.51, "oxygen_bond_angstrom": 1.905, "share_of_its_oxygens_on_Si": 0.36, "share_of_its_oxygens_on_Hf": 0.54}}, "Si_O_Si_bridges": 42, "oxygens_on_one_Si": 12, "O_O_bonds": 0}, "structure_from_the_learned_potentials": {"cell_angstrom": [10.5, 10.5, 29.0], "elements": "O Si O O Si O O O O O O O Si Si O O Si Si O O Si O O O O O O Si Si O Si Si O Si Si Si O Si O O O Si Si O O O O O Si Si O O Si Si O O O O O O Si O O O O Si O O O O Si O O O O Hf O O Hf O O O O O O O Hf O O O O O O Hf O O O O Hf O O O Hf Hf O O Hf Hf O O O O O O O O Hf O Hf O Hf Hf O Hf O Hf O Hf O Hf Hf O Hf O O Hf O Hf Hf O O Hf O Hf Nb O Mg O O O O O Mg O O Nb Nb O Nb Nb O Nb O O O O O O O", "tags": "1110101000100111000001001001111110110001010111110001001000010100101100101222221122111122212121221122121111222111111212221222212121112121222112111111111111111111111111111", "positions_angstrom": [[0.899, 5.968, 11.459], [1.614, 7.424, 11.589], [0.209, 3.582, 12.055], [10.174, 3.996, 5.035], [2.807, 0.237, 9.568], [6.128, 1.006, 5.513], [5.751, 1.75, 10.014], [4.032, 7.667, 8.136], [0.287, 7.834, 7.351], [8.171, 8.088, 7.7], [3.155, 1.795, 9.17], [9.475, 1.37, 5.426], [5.433, 10.312, 6.407], [3.335, 3.466, 9.206], [9.927, 8.845, 9.664], [9.542, 0.293, 11.46], [9.619, 8.668, 8.101], [2.504, 10.096, 6.669], [2.319, 4.42, 5.413], [2.261, 8.677, 5.867], [0.765, 8.012, 5.806], [7.143, 7.06, 9.796], [1.303, 0.606, 6.296], [10.314, 9.224, 5.196], [1.424, 0.168, 10.424], [5.412, 8.695, 6.09], [7.575, 3.194, 5.337], [0.712, 0.205, 15.211], [6.54, 9.063, 12.914], [4.589, 3.929, 10.1], [6.265, 6.7, 11.086], [8.029, 0.792, 11.12], [10.097, 4.28, 9.68], [4.936, 7.294, 6.832], [8.789, 8.593, 15.138], [0.733, 4.493, 10.797], [6.409, 2.52, 7.639], [6.594, 1.3, 8.7], [6.242, 6.45, 7.279], [2.07, 4.004, 10.059], [8.523, 5.543, 8.259], [0.115, 9.763, 10.823], [10.264, 0.127, 6.08], [7.963, 0.83, 9.47], [0.553, 8.623, 11.888], [4.402, 9.736, 15.83], [6.471, 5.124, 11.444], [6.827, 7.589, 12.307], [9.132, 2.937, 5.743], [0.816, 5.0, 5.667], [6.099, 10.469, 7.89], [2.314, 7.652, 10.14], [6.217, 2.586, 6.014], [9.75, 4.507, 8.133], [0.368, 1.683, 14.594], [9.269, 3.171, 7.348], [0.504, 5.069, 7.265], [4.152, 6.164, 5.956], [0.719, 6.55, 5.103], [3.962, 9.702, 10.168], [3.755, 4.588, 6.186], [5.666, 6.998, 16.281], [2.544, 9.824, 8.261], [3.454, 4.271, 7.75], [9.944, 9.743, 14.993], [7.463, 6.754, 8.272], [8.66, 1.578, 17.827], [7.691, 2.316, 11.615], [3.888, 0.28, 6.266], [4.923, 3.544, 5.688], [3.816, 8.093, 9.72], [9.679, 10.195, 7.543], [3.624, 5.009, 15.453], [2.744, 2.407, 21.945], [0.018, 2.398, 22.14], [4.148, 7.648, 22.435], [2.776, 0.65, 23.896], [8.028, 0.65, 23.896], [4.255, 3.326, 14.617], [1.182, 0.383, 16.789], [0.012, 5.895, 22.144], [8.022, 4.149, 23.911], [6.489, 3.823, 20.464], [0.254, 5.917, 17.41], [5.808, 3.856, 15.993], [9.208, 7.116, 14.876], [9.395, 4.145, 22.435], [2.772, 4.147, 23.906], [0.337, 0.644, 23.955], [2.679, 7.604, 12.803], [2.735, 5.893, 21.948], [1.509, 4.657, 19.83], [7.985, 5.893, 21.95], [10.424, 5.873, 19.314], [7.995, 2.409, 21.95], [0.018, 9.393, 22.136], [6.605, 1.021, 19.984], [4.19, 0.641, 20.394], [1.486, 2.398, 23.528], [8.025, 7.646, 23.901], [3.604, 9.518, 18.525], [5.583, 7.653, 23.965], [6.326, 9.99, 16.324], [3.433, 0.64, 17.063], [6.764, 3.169, 18.272], [9.415, 7.421, 20.268], [4.148, 4.149, 22.435], [6.737, 2.401, 23.532], [5.264, 9.398, 22.143], [3.436, 1.88, 15.536], [9.371, 0.929, 20.262], [6.578, 9.416, 18.252], [6.717, 7.774, 20.065], [9.101, 4.342, 20.172], [3.153, 5.886, 17.725], [0.333, 7.646, 23.96], [3.242, 5.88, 19.691], [5.588, 0.649, 23.958], [9.4, 7.644, 22.432], [5.581, 4.149, 23.964], [2.245, 9.111, 19.906], [4.154, 0.651, 22.431], [2.773, 7.646, 23.902], [6.732, 5.898, 23.535], [5.269, 2.402, 22.142], [5.176, 2.357, 19.466], [5.261, 5.901, 22.149], [5.412, 9.49, 19.816], [2.742, 9.396, 21.947], [8.055, 2.475, 19.819], [8.273, 8.248, 18.684], [1.57, 7.258, 19.631], [1.484, 9.394, 23.527], [8.613, 3.798, 15.878], [7.994, 9.396, 21.948], [2.023, 2.672, 19.866], [0.33, 4.145, 23.961], [9.405, 0.645, 22.43], [6.735, 9.398, 23.529], [1.448, 0.486, 19.745], [4.016, 7.831, 20.346], [1.481, 5.893, 23.532], [5.364, 1.034, 17.52], [7.109, 5.698, 19.986], [7.398, 2.668, 16.526], [4.987, 9.141, 13.346], [1.881, 5.889, 16.196], [2.585, 3.405, 13.419], [10.001, 9.371, 18.51], [4.778, 7.192, 10.674], [2.663, 7.606, 15.508], [5.337, 5.648, 18.835], [9.496, 5.562, 15.945], [5.231, 2.925, 12.881], [1.996, 10.115, 14.369], [3.271, 8.716, 14.276], [5.999, 3.255, 11.262], [3.318, 2.261, 18.42], [0.838, 3.356, 13.816], [4.938, 5.548, 16.886], [7.033, 10.228, 11.888], [10.296, 0.741, 18.56], [8.225, 6.24, 18.351], [7.396, 9.159, 14.339], [8.129, 8.815, 16.62], [0.49, 2.546, 18.621], [3.862, 3.921, 20.299], [0.637, 4.788, 14.924], [7.09, 1.154, 15.472]]}, "structure_after_r2SCAN": {"cell_angstrom": [10.5, 10.5, 29.0], "elements": "O Si O O Si O O O O O O O Si Si O O Si Si O O Si O O O O O O Si Si O Si Si O Si Si Si O Si O O O Si Si O O O O O Si Si O O Si Si O O O O O O Si O O O O Si O O O O Si O O O O Hf O O Hf O O O O O O O Hf O O O O O O Hf O O O O Hf O O O Hf Hf O O Hf Hf O O O O O O O O Hf O Hf O Hf Hf O Hf O Hf O Hf O Hf Hf O Hf O O Hf O Hf Hf O O Hf O Hf Nb O Mg O O O O O Mg O O Nb Nb O Nb Nb O Nb O O O O O O O", "tags": "1110101000100111000001001001111110110001010111110001001000010100101100101222221122111122212121221122121111222111111212221222212121112121222112111111111111111111111111111", "positions_angstrom": [[0.919, 5.955, 11.453], [1.628, 7.411, 11.582], [0.231, 3.561, 12.033], [10.174, 3.996, 5.035], [2.83, 0.232, 9.564], [6.128, 1.006, 5.513], [5.762, 1.729, 10.017], [4.032, 7.667, 8.136], [0.287, 7.834, 7.351], [8.171, 8.088, 7.7], [3.168, 1.79, 9.159], [9.475, 1.37, 5.426], [5.433, 10.312, 6.407], [3.347, 3.458, 9.199], [9.944, 8.839, 9.662], [9.575, 0.299, 11.432], [9.619, 8.668, 8.101], [2.504, 10.096, 6.669], [2.319, 4.42, 5.413], [2.261, 8.677, 5.867], [0.765, 8.012, 5.806], [7.146, 7.06, 9.788], [1.303, 0.606, 6.296], [10.314, 9.224, 5.196], [1.458, 0.153, 10.437], [5.412, 8.695, 6.09], [7.575, 3.194, 5.337], [0.799, 0.157, 15.118], [6.604, 9.058, 12.844], [4.601, 3.903, 10.103], [6.278, 6.687, 11.074], [8.069, 0.8, 11.075], [10.105, 4.281, 9.676], [4.936, 7.294, 6.832], [8.874, 8.542, 15.022], [0.747, 4.484, 10.784], [6.409, 2.52, 7.639], [6.594, 1.3, 8.7], [6.242, 6.45, 7.279], [2.082, 3.997, 10.05], [8.523, 5.543, 8.259], [0.144, 9.752, 10.816], [10.264, 0.127, 6.08], [7.986, 0.847, 9.43], [0.562, 8.606, 11.886], [4.506, 9.732, 15.741], [6.478, 5.116, 11.44], [6.88, 7.571, 12.277], [9.132, 2.937, 5.743], [0.816, 5.0, 5.667], [6.099, 10.469, 7.89], [2.324, 7.655, 10.137], [6.217, 2.586, 6.014], [9.75, 4.507, 8.133], [0.429, 1.638, 14.544], [9.269, 3.171, 7.348], [0.504, 5.069, 7.265], [4.152, 6.164, 5.956], [0.719, 6.55, 5.103], [3.988, 9.695, 10.153], [3.755, 4.588, 6.186], [5.759, 6.989, 16.195], [2.544, 9.824, 8.261], [3.454, 4.271, 7.75], [10.04, 9.683, 14.916], [7.463, 6.754, 8.272], [8.776, 1.511, 17.679], [7.736, 2.324, 11.57], [3.888, 0.28, 6.266], [4.923, 3.544, 5.688], [3.829, 8.086, 9.719], [9.679, 10.195, 7.543], [3.725, 5.023, 15.335], [2.839, 2.335, 21.827], [0.113, 2.327, 22.022], [4.243, 7.577, 22.317], [2.871, 0.578, 23.778], [8.123, 0.579, 23.779], [4.318, 3.3, 14.559], [1.277, 0.31, 16.695], [0.107, 5.824, 22.026], [8.117, 4.078, 23.793], [6.593, 3.748, 20.355], [0.34, 5.924, 17.296], [5.884, 3.821, 15.917], [9.301, 7.07, 14.734], [9.49, 4.074, 22.318], [2.867, 4.076, 23.788], [0.432, 0.572, 23.837], [2.702, 7.575, 12.789], [2.831, 5.821, 21.83], [1.615, 4.594, 19.7], [8.081, 5.821, 21.832], [10.536, 5.811, 19.197], [8.09, 2.337, 21.832], [0.114, 9.322, 22.018], [6.709, 0.977, 19.887], [4.293, 0.568, 20.278], [1.581, 2.326, 23.41], [8.12, 7.575, 23.783], [3.732, 9.442, 18.41], [5.679, 7.581, 23.847], [6.425, 9.957, 16.237], [3.516, 0.594, 16.986], [6.904, 3.124, 18.169], [9.492, 7.331, 20.148], [4.243, 4.078, 22.317], [6.832, 2.33, 23.414], [5.36, 9.326, 22.026], [3.496, 1.876, 15.501], [9.478, 0.85, 20.148], [6.718, 9.406, 18.164], [6.805, 7.699, 19.932], [9.205, 4.276, 20.068], [3.243, 5.819, 17.623], [0.429, 7.575, 23.842], [3.353, 5.808, 19.58], [5.683, 0.578, 23.84], [9.495, 7.573, 22.314], [5.676, 4.078, 23.846], [2.359, 9.036, 19.781], [4.249, 0.58, 22.314], [2.868, 7.574, 23.785], [6.827, 5.827, 23.418], [5.364, 2.33, 22.024], [5.29, 2.308, 19.348], [5.356, 5.829, 22.031], [5.522, 9.433, 19.702], [2.838, 9.325, 21.829], [8.174, 2.41, 19.708], [8.36, 8.166, 18.552], [1.669, 7.193, 19.52], [1.58, 9.322, 23.41], [8.702, 3.762, 15.732], [8.09, 9.325, 21.83], [2.115, 2.604, 19.76], [0.426, 4.073, 23.844], [9.5, 0.574, 22.312], [6.83, 9.326, 23.412], [1.563, 0.404, 19.597], [4.112, 7.765, 20.232], [1.576, 5.822, 23.414], [5.459, 0.994, 17.442], [7.214, 5.625, 19.867], [7.507, 2.63, 16.414], [5.057, 9.13, 13.284], [1.982, 5.892, 16.094], [2.651, 3.345, 13.349], [10.072, 9.303, 18.4], [4.787, 7.179, 10.675], [2.763, 7.636, 15.498], [5.424, 5.577, 18.731], [9.598, 5.526, 15.819], [5.298, 2.841, 12.854], [2.083, 10.102, 14.259], [3.352, 8.701, 14.219], [6.037, 3.246, 11.245], [3.41, 2.211, 18.33], [0.912, 3.308, 13.762], [5.033, 5.524, 16.777], [7.071, 10.222, 11.815], [10.397, 0.667, 18.44], [8.304, 6.157, 18.225], [7.494, 9.152, 14.244], [8.208, 8.723, 16.503], [0.559, 2.485, 18.547], [3.964, 3.853, 20.192], [0.751, 4.746, 14.867], [7.158, 1.128, 15.367]]}, "run_times": ["melt and quench of 2 cells with the learned potential PET-MAD, 64 runs (169 atoms): 3,470 to 7,090 s each on 4 vCPUs (AMD EPYC, Intel Xeon).", "r²SCAN relaxation, 128 runs (169 atoms): 114 to 1,054 s each on 16 vCPUs (AMD EPYC, Intel Xeon).", "HSE06 single point, 4 runs (169 atoms): 475 to 845 s each on 16 vCPUs (AMD EPYC, Intel Xeon)."]}